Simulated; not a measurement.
{"formula": "CuGa2AsSe2", "space_group": "Cmc2_1", "property": "refractive index and optical absorption", "method": {"name": "r²SCAN by independent particles, moved to HSE06's gap, without excitons, local fields, phonons or spin–orbit coupling", "program": "dft", "known_error": "In our tests on 54 crystals with direct gaps over 1.2 eV, it missed the refractive index measured below the gap by 3% on average, while Abbe numbers were about a quarter too high, and absorption near the edge was often only half the measured."}, "notes": ["The onsets share the error of HSE06's gap. In our tests on 80 compounds of Cu or Ag, HSE06 missed the measured gap by 0.35 eV on average, and was usually too narrow.", "The remaining notes are on the crystal's structure and ground state.", "r²SCAN puts Cu's and Ag's filled d levels too high, so such a compound's gap is typically 0.6 to 1.1 eV too narrow, and can close."], "structure": {"cell": {"a": 11.905, "b": 6.869, "c": 6.599}, "sites": [["Cu", "4a", 0, 0.1682, 0], ["Ga", "8b", 0.1553, 0.3238, 0.4846], ["As", "4a", 0, 0.1472, 0.3544], ["Se", "8b", 0.1669, 0.3335, 0.8659]], "relaxed_in": "r²SCAN", "starting_structure": "a calculated one from the Alexandria database"}, "values": {"refractive_index_at_long_wavelengths": 3.29, "electronic_permittivity": 10.8, "refractive_index_at_589_nm": 3.6, "refractive_index_at_589_nm_by_polarisation": {"along a": 3.52, "along b": 3.73, "along c": 3.56}, "birefringence_at_long_wavelengths": 0.282, "birefringence_at_589_nm": 0.205, "abbe_number": null, "onset_of_direct_absorption_at_1_per_μm_eV": 0.91, "onset_above_band_gap_eV": 0.06, "onset_of_direct_absorption_at_10_per_μm_eV": 1.81, "direct_absorption_at_589_nm_per_μm": 19, "efficiency_of_an_ideal_solar_cell_0.5_μm_thick_by_direct_absorption_percent": 26.7}, "ground_state": {"method": "r²SCAN", "program": "dft", "energy_above_hull_meV_per_atom": 99, "magnetic_order": "none"}, "notes_on_the_results": {"notes": ["Every transition is moved up by 0.43 eV, which makes the least direct gap 0.90 eV, as in HSE06. The band gap in HSE06 is 0.86 eV, and without phonons nothing is absorbed between the two.", "The transition across r²SCAN's least direct gap, at Γ, is allowed: its Kane energy 2|p|²/m is 5.53 eV, as a mean over polarisations (0.00 along a, 6.4 along b and 10 along c). That is summed over the 2 transitions within about 0.03 eV of the lowest.", "Some polarisation reaches 1 per μm at 0.90 eV, and at 1.30 eV all of them do, a spread of 0.40 eV. By axis, it is first reached at 1.30 eV along a, 0.92 eV along b and 0.90 eV along c.", "Up to 8 eV, the mean ε₂, smoothed, has peaks of 9.4 at 3.1 eV and 13 at 5.2 eV.", "Light of 589 nm lies above the direct gap, so the index there is the real part of a complex one, which we haven't tested and which can change fast with the wavelength. The mean index doesn't rise from 656 nm to 486, where it is 3.82 and 3.48, so it has no Abbe number.", "Sunlight (AM1.5G) offers 52.2 mA/cm² above the band gap of 0.86 eV, of which a film 500 nm thick on a mirror, with no reflection at its front, absorbs 50.6. With only the radiative loss of a perfect absorber with that gap, a film's efficiency would be 26.7%."]}, "run_times": {"this_property": ["HSE06 single point with band energies (12 atoms, 64 k-points, bands at 1 k-point): 72 s on 16 vCPUs (AMD EPYC).", "HSE06 single point (12 atoms, 64 k-points): 2.0 min on 16 vCPUs (AMD EPYC).", "r²SCAN single point with independent-particle optics, 2 runs (12 atoms, 120 k-points): 56 s (1 k-point for the optics, 16 empty bands) and 16 min (51 empty bands) on 4 vCPUs (AMD EPYC).", "Together these used 2.0 vCPU-hours."]}}